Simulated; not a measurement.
{"material": "perovskite SrZrO₃ with 6 Ba for Sr in 8 formula units, with its cations in a quasi-random order, stress-free", "wanted": "its permittivity, soft modes and gap, as a capacitor's dielectric", "series": ["perovskite SrMO₃ with 6 Ba for Sr in 8 formula units, with its cations in a quasi-random order, stress-free: M changes", "perovskite SrZrO₃ with n times 1 Ba for Sr, with its cations in a quasi-random order, stress-free: the share changes", "perovskite SrZrO₃ with 6 M for Sr in 8 formula units, with its cations in a quasi-random order, stress-free: M changes"], "method": "Plane-wave PAW DFT in VASP 6.6.1 (a patched build, r10), at 0 K and without spin, in a neutral periodic cell, Sr₂Ba₆Zr₈O₂₄. It has a cutoff of 600 eV, mostly the GW potentials, a correction for Pulay stress, and 8 k-points, moved a quarter of a step off Γ. Its cations' order is the one in that cell whose pair correlations are nearest to a random alloy's. The learned potential PET-MAD searched for distortions from 34 shaken starts, and PBEsol relaxed its lowest 3 minima and went on from the lowest. As the cell repeats, its remaining Sr atoms form endless rows of sites under 4 Å apart. Each functional relaxed the atoms and the lattice itself, and went on downhill wherever a vibration at Γ was unstable, alone or with a strain, whose stiffness was taken from the learned potential. So only distortions with this cell's period were tried. Force constants are by central differences: along all 117 directions in PBEsol, and along the soft and polar ones (25 in r²SCAN+rVV10 and 26 in the LDA) in the others, with PBEsol's between the rest. Optical permittivities and Born charges are by perturbation theory, which VASP doesn't have for meta-GGAs. So each permittivity that is labelled r²SCAN+rVV10 has that functional's structure and forces, but PBEsol's optical part and Born charges on that structure. For fields of 1 MV/cm, the atoms are relaxed at fixed strain under the field's forces on their zero-field Born charges, with the symmetry that the field leaves. Gaps are on a finer mesh through Γ. A hybrid's is for the r²SCAN+rVV10 structure, as PBEsol's gap there plus the hybrid's change from it on a coarse mesh. The dielectric-dependent hybrid is PBE0 with its share of exact exchange set to 1 over PBEsol's mean optical permittivity there.", "definitions": "Permittivities are relative and at fixed strain, for one domain with classical ions at 0 K, and have no part from moving walls, hopping defects or carriers. a, b and c are the conventional axes of the ideal perovskite structure, as this cell deforms them. Where it shears them, values along a, b and c are along the three perpendicular directions that lie nearest to them. A mean is a third of the trace. A numerical range is for every force constant being 0.1 eV/Å² stiffer or softer, and a permittivity is given as over a value where a direction that carries a dipole is too flat to resolve. The permittivity between two fields is the change in electric displacement over the change in field, each applied to the relaxed cell. An axis's soft mode is the lowest transverse vibration that gives at least a tenth of the ions' permittivity along it, or else the one that gives most. Where several give about a tenth, a slight change in the forces can change which that is. A negative frequency is an imaginary one. A polar distortion is one that allows a polarisation which the ions on their ideal sites wouldn't, and may be only a dopant's off-centring. Shifts are from the nearest ideal sites, less the anions' mean shift. Their polarisation has no part from the electrons, and includes that of the atoms that move around a dopant or vacancy, which isn't ferroelectricity. Space groups hold within 0.012 Å, and coordinations are Hoppe's effective ones. A cell's framework is the bonds of the cations on Zr's sites, up to 1.3 times each one's mean length. The cell counts as its phase while it keeps most of the ideal framework's bonds, gains few others, and keeps roughly its shape, so it may be tilted, distorted, or rebuilt around a dopant.", "known_errors": ["Against measurements, where the first method is judged by marks that were set beforehand. In these checks alone, a cell with any polar distortion counts as having a 1/ε of 0, since none of the measured crystals is ferroelectric.", "1/ε of zirconates, hafnates, scandates and like perovskites at room temperature, in r²SCAN+rVV10, PBEsol and the LDA: 22 values are off by a mean 10%, 13% and 11%, or with signs −2.5%, −8% and −2.3% (mark 20%). That passes.", "1/ε between undoped oxides or their axes, in r²SCAN+rVV10, PBEsol and the LDA: 20 changes are off by 23%, 24% and 26% of their mean size (mark 50%); the sign is right in 20, 20 and 20 of 20 (mark 80%). That passes. Scored again afterwards, with each polar cell's own permittivity: 20 changes are off by 24%, 26% and 26% of their mean size; the sign is right in 20, 19 and 20 of 20.", "1/ε with doping or alloying, in rutile, perovskites and MgO, where Al in rutile has only a sign, in r²SCAN+rVV10, PBEsol and the LDA: 7 changes are off by 132%, 122% and 136% of their mean size (mark 50%); the sign is right in 8, 5 and 7 of 10 (mark 80%). That misses. Scored again afterwards, with each polar cell's own permittivity: 7 changes are off by 62%, 72% and 63% of their mean size; the sign is right in 8, 6 and 7 of 10.", "The permittivity in a field has no check against measurements for such oxides.", "Undoped oxides' soft modes at room temperature, in r²SCAN+rVV10, PBEsol and the LDA: 11 values are off by a mean 17%, 27% and 15%, or with signs −14%, −27% and −9% (mark 15%). That misses.", "Undoped oxides' lattice constants at room temperature, in r²SCAN+rVV10, PBEsol and the LDA: 12 values are off by a mean 0.2%, 0.3% and 1.2%, or with signs −0.2%, −0.3% and −1.2% (mark 0.5%). That passes.", "Undoped oxides' optical permittivity, which for the first method is PBEsol's on its structure, in r²SCAN+rVV10, PBEsol and the LDA: 7 values are off by a mean 15%, 16% and 15%, or with signs 15%, 16% and 15% (mark 10%). That misses.", "Undoped oxides' gaps, mostly optical ones, in HSE06, the dielectric-dependent hybrid, r²SCAN+rVV10, PBEsol and the LDA: 18 values are off by a mean 8%, 6%, 29%, 42% and 40%, or with signs −2.6%, 3.0%, −29%, −42% and −40% (mark 10%); 11 changes are off by 38%, 20%, 38%, 48% and 43% of their mean size (mark 50%); the sign is right in 10, 11, 10, 9 and 10 of 11 (mark 80%). That passes.", "A ferroelectric cell's permittivity is that of one frozen domain. So a dopant or strain that makes it more polar can lower it here, and yet raise it at room temperature, by bringing the Curie point nearer. No such permittivity has a check against measurements.", "A finer k-mesh moved a soft mode's force constant by up to 0.1 eV/Å² in rutile, anatase and SrTiO₃, which is about 3% of a permittivity of 100, and 30% of one of 1,000. Equivalent axes can differ by as much. Four cases were repeated whole on finer meshes, which moved their gaps by under 1%.", "In the first 63 repeats in Quantum ESPRESSO, with other potentials, PBEsol's 1/ε differed by a median 3%. Soft crystals differed more: KTaO₃'s permittivity was about 330 here and 2,500 there, and BaO's 109 and 75.", "A doped cell is one arrangement, and not an average over them. So the arrangement, and the cell's shape, can decide the sign of a change, and of a trend with the share.", "The learned potential slightly favours polar forms. Of the first 135 cells that were searched again from another seed, two ended lower, by 1 and 4 meV per formula unit. "], "doubts": ["Some of these results are doubtful; see the notes after them."], "static_permittivity_along_a_b_c": {"r²SCAN+rVV10": [48.7, 41.1, 49.0], "PBEsol": [55.1, 45.7, 54.6], "LDA": [46.8, 39.8, 45.7]}, "mean_static_permittivity": {"r²SCAN+rVV10": 46.3, "PBEsol": 51.8, "LDA": 44.1}, "principal_static_permittivities": {"r²SCAN+rVV10": [40.7, 49.0, 49.1], "PBEsol": [43.8, 54.6, 57.0], "LDA": [38.4, 45.7, 48.2]}, "optical_permittivity_along_a_b_c": {"PBEsol on the r²SCAN+rVV10 structure": [4.86, 4.93, 4.86], "PBEsol": [4.86, 4.93, 4.86], "LDA": [4.85, 4.93, 4.85]}, "along a (the most polarisable axis in PBEsol)": {"static_permittivity's_numerical_range": {"r²SCAN+rVV10": [46.8, 50.8], "PBEsol": [52.6, 58.1], "LDA": [45.1, 48.8]}, "permittivity_between_fields_of_±1_MV_per_cm": {"r²SCAN+rVV10": 48.7, "PBEsol": 55.8, "LDA": 47.6}, "polarisation_gained_in_each_field_uC_per_cm2": {"r²SCAN+rVV10": [4.22, 4.22], "PBEsol": [4.86, 4.86], "LDA": [4.13, 4.13]}, "energy_stored_in_each_field_J_per_cm3": {"r²SCAN+rVV10": [2.11, 2.11], "PBEsol": [2.44, 2.44], "LDA": [2.09, 2.09]}}, "soft_mode_along_a_b_c_per_cm": {"r²SCAN+rVV10": [81, 131, 73], "PBEsol": [78, 110, 72], "LDA": [118, 118, 76]}, "its_share_of_the_ions'_permittivity": {"r²SCAN+rVV10": [0.19, 0.32, 0.2], "PBEsol": [0.13, 0.11, 0.18], "LDA": [0.31, 0.11, 0.14]}, "the_cell's_lowest_and_highest_optical_vibration_per_cm": {"PBEsol": [38, 786]}, "gap_eV": {"r²SCAN+rVV10": 3.88, "PBEsol": 3.36, "LDA": 3.39, "HSE06": 4.9, "dielectric-dependent hybrid": 5.24}, "dielectric-dependent_hybrid's_share_of_exact_exchange": 0.205, "space_group": {"r²SCAN+rVV10": "P2_1/m", "PBEsol": "P2_1/m", "LDA": "P2_1/m"}, "a_b_c_A": {"r²SCAN+rVV10": [4.162, 4.193, 4.162], "PBEsol": [4.149, 4.179, 4.145], "LDA": [4.115, 4.15, 4.111]}, "angles_deg": {"r²SCAN+rVV10": [90.0, 90.0, 89.9], "PBEsol": [90.0, 90.0, 89.9], "LDA": [90.0, 90.0, 89.8]}, "volume_per_formula_unit_A3": {"r²SCAN+rVV10": 72.64, "PBEsol": 71.88, "LDA": 70.19}, "mean_polar_shift_of_Zr_along_a_b_c_A": {"r²SCAN+rVV10": [0.0, 0.0, 0.0], "PBEsol": [0.0, 0.0, 0.0], "LDA": [0.0, 0.0, 0.0]}, "mean_angle_at_the_anions_that_join_octahedra_deg": {"r²SCAN+rVV10": 169.0, "PBEsol": 166.6, "LDA": 165.6}, "what_explains_them_in_r²SCAN+rVV10": {"by_element": {"Ba": {"mean_bond_A": 2.917, "shortest_bond_A": 2.754, "coordination": 11.0, "largest_shift_A": 0.03, "mean_PBEsol_born_charge_along_a_b_c_e": [2.67, 2.79, 2.68]}, "Sr": {"mean_bond_A": 2.85, "shortest_bond_A": 2.681, "coordination": 10.5, "largest_shift_A": 0.02, "mean_PBEsol_born_charge_along_a_b_c_e": [2.55, 2.71, 2.52]}, "Zr": {"mean_bond_A": 2.098, "shortest_bond_A": 2.081, "coordination": 6.0, "largest_shift_A": 0.02, "mean_PBEsol_born_charge_along_a_b_c_e": [6.05, 6.09, 6.06]}, "O": {"largest_shift_A": 0.32, "mean_PBEsol_born_charge_along_a_b_c_e": [-2.9, -2.95, -2.9]}}, "framework's_bonds": {"ideal": 48, "lost": 0, "new": 0}, "valence_edge": {"over_the_mean_potential_at_the_oxygen_cores_eV": 121.63, "elements'_shares": {"O": 0.98}}, "conduction_edge": {"over_the_mean_potential_at_the_oxygen_cores_eV": 125.51, "elements'_shares": {"Zr": 0.87, "O": 0.06, "Ba": 0.05}}}, "changes": {"from": "perovskite SrZrO₃, stress-free", "1000 over the mean static permittivity": {"r²SCAN+rVV10": -7.5, "PBEsol": -7.5, "LDA": -7.8, "methods_agree_on_the_sign": "yes"}, "the permittivity between fields of ±1 MV/cm along the most polarisable axis": {"r²SCAN+rVV10": 12.8, "PBEsol": 16.4, "LDA": 12.5, "methods_agree_on_the_sign": "yes"}, "the gap, in eV": {"r²SCAN+rVV10": -0.42, "PBEsol": -0.4, "LDA": -0.41, "HSE06": -0.45, "dielectric-dependent hybrid": -0.53, "methods_agree_on_the_sign": "yes"}}, "r²SCAN+rVV10_structure": {"cell_A": [[8.325, 0.004, 0.0], [0.004, 8.387, 0.0], [0.0, 0.0, 8.324]], "fractional_positions": {"Ba": "0.0000 0.0029 0.0000; 0.0000 0.9971 0.5000; 0.0003 0.5002 0.0000; 0.9997 0.4998 0.5000; 0.4996 0.0034 0.0000; 0.5004 0.9966 0.5000", "Sr": "0.4970 0.5002 0.0000; 0.5030 0.4998 0.5000", "Zr": "0.2521 0.2520 0.2501; 0.2521 0.2520 0.7499; 0.2519 0.7482 0.2500; 0.2519 0.7482 0.7500; 0.7481 0.2518 0.2500; 0.7481 0.2518 0.7500; 0.7479 0.7480 0.2499; 0.7479 0.7480 0.7501", "O": "0.2229 0.2453 0.0000; 0.0002 0.2464 0.2775; 0.2576 0.0002 0.2551; 0.2859 0.2627 0.5000; 0.0002 0.2464 0.7225; 0.2576 0.0002 0.7449; 0.2849 0.7497 0.0000; 0.9998 0.7536 0.2225; 0.2481 0.5002 0.2423; 0.2222 0.7442 0.5000; 0.9998 0.7536 0.7775; 0.2481 0.5002 0.7577; 0.7778 0.2558 0.0000; 0.5002 0.2619 0.2147; 0.7424 0.9998 0.2449; 0.7151 0.2503 0.5000; 0.5002 0.2619 0.7853; 0.7424 0.9998 0.7551; 0.7141 0.7373 0.0000; 0.4998 0.7381 0.2853; 0.7519 0.4998 0.2577; 0.7771 0.7547 0.5000; 0.4998 0.7381 0.7147; 0.7519 0.4998 0.7423"}}, "notes_on_the_results": {"doubts": ["In r²SCAN+rVV10 a vibration is so flat that the space group, and the directions of any tilts or polarisation, aren't settled."]}, "run_times": ["a search with the learned potential PET-MAD, 3 runs (20 to 40 atoms): 70 to 372 s each on 16 vCPUs (AMD EPYC, Intel Xeon).", "PBEsol relaxation in VASP, 4 runs (40 atoms): 487 to 828 s each on 32 vCPUs (AMD EPYC).", "PBEsol forces on displaced atoms in VASP, 5 runs (40 atoms): 1,658 to 2,012 s each on 32 vCPUs (AMD EPYC, Intel Xeon).", "r²SCAN+rVV10 relaxation in VASP, 3 runs (40 atoms): 907 to 2,481 s each on 32 vCPUs (AMD EPYC).", "PBEsol permittivity and Born charges by perturbation theory in VASP, 2 runs (40 atoms): 2,442 to 4,318 s each on 32 vCPUs (AMD EPYC).", "r²SCAN+rVV10 forces on displaced atoms in VASP, 5 runs (40 atoms): 996 to 1,905 s each on 32 vCPUs (AMD EPYC, Intel Xeon).", "r²SCAN+rVV10 relaxation under constant forces in VASP, 2 runs (40 atoms): 978 to 1,466 s each on 32 vCPUs (AMD EPYC).", "r²SCAN+rVV10 levels on a fine mesh in VASP (40 atoms): 1,061 s on 32 vCPUs (AMD EPYC).", "PBEsol relaxation under constant forces in VASP (40 atoms): 705 s on 32 vCPUs (AMD EPYC).", "PBEsol levels on a fine mesh in VASP, 2 runs (40 atoms): 835 to 839 s each on 32 vCPUs (AMD EPYC).", "LDA relaxation in VASP (40 atoms): 583 s on 32 vCPUs (AMD EPYC).", "LDA forces on displaced atoms in VASP, 2 runs (40 atoms): 597 to 1,729 s each on 32 vCPUs (AMD EPYC).", "LDA permittivity and Born charges by perturbation theory in VASP (40 atoms): 2,507 s on 32 vCPUs (Intel Xeon).", "LDA relaxation under constant forces in VASP (40 atoms): 354 s on 32 vCPUs (Intel Xeon).", "LDA levels on a fine mesh in VASP (40 atoms): 411 s on 32 vCPUs (Intel Xeon).", "HSE06 single point in VASP, 3 runs (20 to 40 atoms): 317 to 1,196 s each on 32 vCPUs (AMD EPYC).", "dielectric-dependent hybrid single point in VASP (40 atoms): 977 s on 32 vCPUs (AMD EPYC).", "PBEsol relaxation in VASP, 6 runs (20 atoms): 110 to 1,376 s each on 16 vCPUs (AMD EPYC, Intel Xeon).", "PBEsol forces on displaced atoms in VASP, 3 runs (20 atoms): 511 to 1,087 s each on 16 vCPUs (AMD EPYC, Intel Xeon).", "r²SCAN+rVV10 relaxation in VASP, 3 runs (20 atoms): 866 to 1,271 s each on 16 vCPUs (AMD EPYC, Intel Xeon).", "PBEsol permittivity and Born charges by perturbation theory in VASP, 2 runs (20 atoms): 721 to 784 s each on 16 vCPUs (AMD EPYC).", "r²SCAN+rVV10 forces on displaced atoms in VASP, 4 runs (20 atoms): 717 to 1,099 s each on 16 vCPUs (AMD EPYC, Intel Xeon).", "LDA relaxation in VASP, 2 runs (20 atoms): 265 to 296 s each on 16 vCPUs (AMD EPYC).", "LDA forces on displaced atoms in VASP, 3 runs (20 atoms): 176 to 689 s each on 16 vCPUs (AMD EPYC).", "PBEsol levels on a fine mesh in VASP, 2 runs (20 atoms): 147 to 223 s each on 16 vCPUs (AMD EPYC, Intel Xeon)."]}